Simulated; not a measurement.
{"formula": "Sr2CrO3Cl", "space_group": "P4/nmm", "property": "magnetic ordering temperature, exchange couplings and magnons", "method": {"name": "r²SCAN+U (U = 1 eV on Cr) fit to collinear orders' energies, with a classical Monte Carlo", "program": "The DFT code and UppASD 6.0.2", "known_error": "On oxides and fluorides with a U it was mostly too low, and came within a quarter of the measured ordering temperature for 7 of 9 in our first test but only 1 of 11 in a second, where it gave 0.1 to 2 times the measured one, and it was far too high for a ferromagnetic iodide."}, "notes": ["These values belong to the calculated collinear order, which may well not be the real one, and another order would have others.", "The couplings are from the energies of collinear orders, with the relaxed crystal held. 11 runs were made, in cells of up to 28 atoms. The k-meshes have 24 to 50 points.", "The Curie–Weiss temperature is much rougher than an ordering temperature, and can have the wrong sign where couplings compete.", "A coupling's neighbours are the number of such pairs that an atom of its first site has, on average.", "With the same couplings, quantum spins S would have mean-field and Curie–Weiss temperatures (S + 1)/S times as large as these classical ones.", "With a U the couplings and magnons may still be too strong. Classical spins order too low, which can hide that in the temperature.", "The remaining notes are on the crystal's structure and ground state.", "In our tests on oxides, the gap in r²SCAN with a U missed measured ones by 0.5 eV on average, and was about as often too wide as too narrow.", "r²SCAN+U can choose the wrong magnetic order, or give one to a crystal that really has none."], "caution": "Some of these results are doubtful; see the notes after them.", "values": {"neel_temperature_K": 16, "mean_field_temperature_K": 41, "curie_weiss_temperature_K": -59, "model_keeps_the_order": true, "magnon_bandwidth_meV": 7.4, "fastest_magnon_speed_km_per_s": 2.9, "mean_spins_with_what_they_induce_μB": {"Cr": 3.0}, "chief_couplings": [{"pair": "Cr–Cr", "distance_Å": 3.94, "neighbours": 4, "spins": "opposed", "J_meV": -3.13}, {"pair": "Cr–Cr", "distance_Å": 5.57, "neighbours": 4, "spins": "parallel", "J_meV": -0.47}, {"pair": "Cr–Cr", "distance_Å": 6.57, "neighbours": 4, "spins": "half opposed", "J_meV": -0.23}, {"pair": "Cr–Cr", "distance_Å": 8.61, "neighbours": 4, "spins": "half opposed", "J_meV": 0.01}]}, "structure": {"origin_choice": 2, "cell": {"a": 3.937, "c": 14.099}, "sites": [["Sr", "2c", 0.25, 0.25, 0.0952], ["Sr", "2c", 0.25, 0.25, 0.3411], ["Cr", "2c", 0.25, 0.25, 0.7888], ["O", "2c", 0.25, 0.25, 0.9223], ["O", "4f", 0.75, 0.25, 0.2283], ["Cl", "2c", 0.25, 0.25, 0.5797]], "relaxed_in": "r²SCAN+U (U = 1 eV on Cr)", "starting_structure": "a calculated one, made by putting other elements into a structure from the Materials Project or the Crystallography Open Database and relaxing it with the learned potential PET-OMat"}, "ground_state": {"method": "r²SCAN+U", "program": "dft", "energy_above_hull_meV_per_atom": 0, "magnetic_order": "antiferromagnetic"}, "notes_on_the_results": {"notes": ["They are fitted to E = −Σ J e·e over pairs of unit vectors, so a positive J favours parallel spins. There are 4 couplings, out to 8.6 Å, which take in those of longer bonds. The fit has no separate term for one bond within that reach, at 7.87 Å, so its coupling is either missing or taken in by others. The fit misses the energies by 0.01 meV per spin, where those energies span 13 meV per spin.", "All of one atom's couplings add up to: Cr +10.6 meV. In such a sum each counts as positive where it favours this order. In the model, parallel spins lie 13 meV per spin above this order, with the structure held.", "In the model this order is stable against every small turn, so no spiral, canting or other order lies lower.", "In one direction its order has next to no stiffness, since its layers or chains are hardly coupled or since couplings cancel, and a lone layer or chain of such spins never quite orders. So the Monte Carlo's figure is only an estimate: the temperature at which the order spreads across the finite sample that was simulated, or across one of its layers. Whether and where the real crystal orders would depend on its anisotropy and on quantum fluctuations, which are left out.", "The magnons are from linear spin-wave theory without anisotropy. The long waves' speed in the slowest direction couldn't be settled.", "The remaining notes are on the crystal's structure and ground state.", "In rougher runs, whose k-points may differ, another magnetic order lies only 1.7 meV per Cr above the one that is given, and has a gap in r²SCAN+U that is about 0.4 eV narrower."]}, "run_times": {"this_property": ["r²SCAN+U single point, 10 runs (spin-polarised): from 21 s (14 atoms, 50 k-points) to 97 s (28 atoms, 24 k-points) on 4 vCPUs (Intel Xeon), summing to 8.3 min.", "r²SCAN+U single point (28 atoms, 24 k-points, spin-polarised): 17 s on 16 vCPUs (Intel Xeon).", "UppASD, classical Heisenberg Monte Carlo temperature scan with the model's ground state and spin waves (4 spins and 32 couplings per cell, supercells of some thousands of spins): 28 s on 16 vCPUs (Intel Xeon).", "Together these used 45 vCPU-minutes."]}}